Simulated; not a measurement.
{"formula": "Mn2Ge3O8", "space_group": "C2/m", "property": "effective masses", "method": {"name": "r²SCAN+U without spin–orbit coupling or phonons, as the bare bands' conductivity masses, averaged over each edge's carriers at 300 K", "program": "The DFT code and BoltzTraP2 26.3.1", "known_error": "We have no test on magnets, whose masses depend strongly on the functional and the U."}, "notes": ["A carrier's mass is the harmonic mean over directions.", "The distance to the next band is the least at one k-point, among the states within 0.1 eV of the edge.", "The moments are held in their order, which a real crystal may have lost at 300 K. Another order, even of nearly the same energy, can halve or double a heavy mass.", "Values are capped at 50 mₑ. A heavier mass is only rough, and the interpolation's noise can make it far too light.", "These masses can depend strongly on the U, and with the same U two codes differed by a quarter in one of our tests. Real carriers in such a crystal may hop as small polarons, which are left out.", "The remaining notes are on the crystal's structure and ground state.", "In our tests on oxides of divalent Mn or Ni, the gap in r²SCAN with a U was mostly too narrow, by up to 1.8 eV.", "r²SCAN+U can choose the wrong magnetic order, or give one to a crystal that really has none."], "structure": {"cell": {"a": 10.498, "b": 5.771, "c": 4.881, "beta": 109.36}, "sites": [["Mn", "4i", 0.2809, 0, 0.8461], ["Ge", "2a", 0, 0, 0], ["Ge", "4h", 0, 0.2629, 0.5], ["O", "4i", 0.1007, 0, 0.4046], ["O", "4i", 0.3935, 0, 0.5618], ["O", "8j", 0.1067, 0.2236, 0.8926]], "relaxed_in": "r²SCAN+U (U = 1.7 eV on Mn)", "starting_structure": "a calculated one from the Alexandria database"}, "values": {"electron_mass_mₑ": 0.34, "electron_masses_by_direction_mₑ": {"along b": 0.31, "along c": 0.34, "normal to the bc plane": 0.39}, "electron_density_of_states_mass_mₑ": 0.34, "effective_density_of_conduction_states_at_300_K_per_cm3": 5e+18, "distance_to_the_next_conduction_band_of_its_spin_eV": 1.92, "hole_mass_mₑ": 2.9, "hole_masses_by_direction_mₑ": {"along b": 1.6, "along a": 2.5, "normal to the ab plane": "over 50"}, "hole_density_of_states_mass_mₑ": 4.0, "effective_density_of_valence_states_at_300_K_per_cm3": 2e+20, "distance_to_the_next_valence_band_of_its_spin_eV": 0.38}, "ground_state": {"method": "r²SCAN+U", "program": "dft", "energy_above_hull_meV_per_atom": 4, "magnetic_order": "antiferromagnetic"}, "notes_on_the_results": {"notes": ["Holes: 1.56 mₑ along b, 2.46 along a and 900 normal to the ab plane, with a harmonic mean of 2.86. Their density-of-states mass, with all bands and valleys, is 4.05 mₑ. At the edge's own wavevector, the next band of its spin lies 0.60 eV lower. Among the states within 0.1 eV of the edge, that vertical distance falls to about 0.38 eV.", "The magnetic cell is twice as large as the crystal's primitive cell. That folds the bands, so the next band can be the same one, brought from another wavevector."]}, "run_times": {"this_property": ["r²SCAN+U single point with band energies, 6 runs (26 atoms, 160 k-points, spin-polarised): from 33 s (bands at 57 k-points) to 89 s (bands at 320 k-points) on 16 vCPUs (AMD EPYC), summing to 5.8 min.", "BoltzTraP2, band interpolation and Boltzmann transport (26 atoms, 6 bands, 437 irreducible k-points): 18 s on 4 vCPUs (Intel Xeon).", "Together these used 94 vCPU-minutes."]}}